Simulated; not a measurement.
{"formula": "LiPd5Tl2", "space_group": "I4/mmm", "property": "plasma frequency and Fermi velocity", "method": {"name": "r²SCAN", "program": "The DFT code and BoltzTraP2 26.3.1", "known_error": "In our tests on 28 metals, its plasma frequencies missed the measured ones by 13% in the median and were mostly too high, most of all in the magnets Fe and FeSn, at 1.7 and 2.6 times the measured."}, "notes": ["BoltzTraP2 interpolated the bands from 150 irreducible k-points. The sums over the Fermi surface are at 300 K, without spin–orbit coupling. The plasma frequency is Drude's, unscreened. All electrons are taken to have one mean free path λ, which isn't calculated. Correlations that make electrons heavier are left out."], "structure": {"cell": {"a": 5.851, "c": 7.671}, "sites": [["Li", "2a", 0, 0, 0], ["Pd", "2b", 0, 0, 0.5], ["Pd", "8f", 0.25, 0.25, 0.25], ["Tl", "4c", 0, 0.5, 0]], "relaxed_in": "r²SCAN", "starting_structure": "a calculated one from the Alexandria database"}, "values": {"plasma_frequency_eV": 4.46, "rms_fermi_velocity_1e5_m_per_s": 5.55, "resistivity_times_mean_free_path_1e-16_ohm_m2": 14.9, "lowest_plasma_frequency_eV": 4.1, "highest_plasma_frequency_eV": 5.12, "resistivity_times_mean_free_path_along_best_axis_1e-16_ohm_m2": 12.6, "resistivity_times_mean_free_path_along_worst_axis_1e-16_ohm_m2": 16.5}, "ground_state": {"method": "r²SCAN", "program": "dft", "energy_above_hull_meV_per_atom": 12, "magnetic_order": "none"}, "notes_on_the_results": {"notes": ["The plasma frequency is 4.10 eV in the ab plane and 5.12 along c, with a root mean square of 4.46. On their own k-mesh, these sums have 0.41 states per eV and atom at the Fermi level.", "The resistivity times λ is 16.5 × 10⁻¹⁶ Ω m² in the ab plane and 12.6 along c, with a harmonic mean of 14.9."]}, "run_times": {"this_property": ["r²SCAN single point with band energies, 2 runs (8 atoms, 7×7×7 k-mesh): 15 s (bands at 59 k-points) and 23 s (bands at 150 k-points) on 4 vCPUs (Intel Xeon).", "r²SCAN single point with band energies (8 atoms, 7×7×7 k-mesh, bands at 320 k-points): 15 s on 16 vCPUs (Intel Xeon).", "BoltzTraP2, band interpolation and Boltzmann transport, 2 runs (8 atoms, 5 bands): 5 s (59 irreducible k-points) and 7 s (150 irreducible k-points) on 4 vCPUs (AMD EPYC).", "Together these used 7.3 vCPU-minutes."]}}